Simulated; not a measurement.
{"formula": "C2H6P2S6", "space_group": "P2_1/c", "property": "band gap", "method": {"name": "HSE06, without phonons or spin–orbit coupling, but for the values that name the coupling", "program": "dft", "known_error": ""}, "notes": ["Coordinates of k are in the reciprocal axes of the conventional cell."], "structure": {"cell": {"a": 8.619, "b": 8.121, "c": 7.65, "beta": 110.29}, "sites": [["C", "4e", 0.2036, 0.2299, 0.3821], ["H", "4e", 0.1111, 0.1574, 0.4156], ["H", "4e", 0.3216, 0.2215, 0.4969], ["H", "4e", 0.2161, 0.1852, 0.2535], ["P", "4e", 0.3389, 0.5826, 0.4368], ["S", "4e", 0.1278, 0.0601, 0.8544], ["S", "4e", 0.2668, 0.6901, 0.9096], ["S", "4e", 0.4997, -0.0003, 0.2027]], "relaxed_in": "r²SCAN+rVV10", "starting_structure": "a calculated one from the Materials Project"}, "values": {"band_gap_eV": 2.99, "gap_type": "indirect, but nearly direct", "valence_top_at": "Γ", "conduction_bottom_at": "zone-boundary point k = (0.5, 0, 0)", "least_direct_gap_eV": 3.01, "least_direct_gap_at": "zone-boundary point k = (0.5, 0, 0)", "band_gap_with_spin_orbit_eV": 2.99}, "ground_state": {"method": "r²SCAN+rVV10", "program": "dft", "energy_above_hull_meV_per_atom": 13, "band_gap_eV": 2.29, "magnetic_order": "none"}, "notes_on_the_results": {"notes": ["Spin–orbit coupling doesn't change the gap in r²SCAN on this structure, and so is taken not to change HSE06's."]}, "run_times": {"this_property": ["HSE06 single point with band energies (32 atoms, 3×3×3 k-mesh, bands at 10 k-points): 22 s on 32 vCPUs (AMD EPYC).", "r²SCAN single point (32 atoms, 3×3×3 k-mesh): 11 s on 4 vCPUs (AMD EPYC).", "r²SCAN single point (32 atoms, 72 k-points): 9 s on 16 vCPUs (AMD EPYC).", "r²SCAN single point with band energies, 3 runs (32 atoms, 3×3×3 k-mesh): from 10 s (bands at 21 k-points) to 15 s (bands at 88 k-points) on 16 vCPUs (AMD EPYC), summing to 37 s.", "r²SCAN+SOC single point with band energies (32 atoms, 3×3×3 k-mesh, with a search for the band edges over many further k-points): 17 s on 16 vCPUs (AMD EPYC).", "Together these used 29 vCPU-minutes.", "Of these, the runs added for a study of the band edges with spin–orbit coupling (methods run: r²SCAN, r²SCAN+SOC) used 18 vCPU-minutes.", "A calculation may also rest on runs that weren't added for it."]}}